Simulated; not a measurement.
{"formula": "CrWN2", "space_group": "Amm2", "property": "magnetic moments under pressure", "method": {"name": "r²SCAN, from cells of slightly less and more volume with the shape and atoms relaxed, at 0 K", "program": "dft", "known_error": "In our tests of r²SCAN on three strongly magnetic metals, the net moment's fall with pressure was within 12% of the measured one in two of them, but three times too small in YFe₂, and in 29 crystals whose d ln m/d ln V was 1 or more, another meta-GGA found no magnetic order in half, and typically differed by a factor of two in the rest."}, "notes": ["The values leave out spin–orbit coupling.", "The remaining notes are on the crystal's structure and ground state.", "r²SCAN can give a metal moments that are too large, or that the real one lacks, and can choose the wrong order."], "caution": "The crystal's structure or ground state is in some doubt; see the notes after the results.", "structure": {"cell": {"a": 5.594, "b": 2.855, "c": 5.096}, "sites": [["Cr", "2a", 0, 0, 0], ["W", "2b", 0.5, 0, 0.1444], ["N", "4c", 0.2707, 0, 0.4738]], "relaxed_in": "r²SCAN", "starting_structure": "a calculated one from the Materials Project"}, "values": {"log_moment_slope_with_log_volume": 0.57, "hydrostatic_bulk_modulus_GPa": 269}, "ground_state": {"method": "r²SCAN", "program": "dft", "energy_above_hull_meV_per_atom": 46, "magnetic_order": "antiferromagnetic"}, "notes_on_the_results": {"notes": ["With 2% less and more volume (steps of 0.02 in ln V), and the shape and atoms relaxed, in the same magnetic order, the pressure changes by +5.53 and −5.23 GPa, which is a bulk modulus of 269 GPa. Each 1% of volume changes a by 0.30%, b by 0.22% and c by 0.47%.", "The integral of the spin density's size, which is 0.90 μB per atom, changes by −1.21% when squeezed and by +1.07% when stretched, so d ln m/d ln V is 0.57.", "The remaining notes are on the crystal's structure and ground state.", "The crystal's relaxation began in space group R3m with 4 atoms in the primitive cell, and didn't keep that symmetry.", "The ground state's bands, in r²SCAN, touch or overlap only slightly, and that functional can close a real gap."]}, "run_times": {"this_property": ["r²SCAN relaxation in a fixed cell, 6 runs (8 atoms, 1,092 k-points, spin-polarised): from 16 s (3 steps) to 28 s (4 steps) on 16 vCPUs (AMD EPYC), summing to 2.2 min."]}}